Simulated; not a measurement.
{"formula": "Y3AlTiS7", "space_group": "P6_3", "property": "lattice thermal conductivity", "of": {"temperature_K": 300}, "method": {"name": "the phonons' Boltzmann equation with three-phonon, four-phonon and isotope scattering but none by spins, and wave-like tunnelling between branches, on forces from r²SCAN", "program": "The DFT code, phono3py 4.13 and FourPhonon 1.3, with our own scripts for the force constants", "known_error": "Our test against measurement left out runs that failed such a check."}, "notes": ["The crystal is taken as perfectly ordered, and any mixing of its elements on one kind of site, as in a solid solution, would usually lower the conductivity, and greatly if their masses differ widely.", "An element's sites are numbered in the order in which the structure lists them.", "Wavevectors q are in the reciprocal axes of the conventional cell.", "The remaining notes are on the crystal's structure and ground state.", "r²SCAN can choose the wrong magnetic order, or give one to a crystal that really has none."], "caution": "Some of these results are doubtful; see the notes after them.", "structure": {"cell": {"a": 9.618, "c": 6.227}, "sites": [["Y", "6c", 0.1538, 0.3801, 0], ["Al", "2b", "1/3", "2/3", 0.4262], ["Ti", "2a", 0, 0, 0.3411], ["S", "2b", "1/3", "2/3", 0.7862], ["S", "6c", 0.092, 0.5712, 0.2715], ["S", "6c", 0.1036, 0.2378, 0.5945]], "relaxed_in": "r²SCAN", "starting_structure": "a guess, made by putting other elements into another crystal's structure, and relaxing or resizing it with learned potentials"}, "values": {"conductivity_W_per_m_K": null}, "ground_state": {"method": "r²SCAN", "program": "dft", "energy_above_hull_meV_per_atom": 29, "magnetic_order": "antiferromagnetic", "kind_of_order_is_decided_in_this_method": false}, "notes_on_the_results": {"notes": ["The conductivity isn't settled, since the fitted force constants miss the cubic forces by 25.3%, where the limit is 25%. That is a failure of the fit, which in a magnet or a metal can come of the electrons changing their state as the atoms move.", "The solution itself came to 1.48 W/(m K), as a mean over directions. That and the figures below may be far off, and count as no values. The force constants were fitted to the forces in 30 randomly displaced supercells, without the long-range forces of Born charges, for which the crystal's gap in r²SCAN is too narrow.", "By direction, the solution came to 0.97 W/(m K) in the plane of a and b, and 2.51 along c.", "The forces are those of the antiferromagnetic state that was calculated, at 0 K. Its spins then have less symmetry than the crystal, so the fit averages the force constants over their domains, and misses the harmonic forces by 4.2%. Heat that the spins carry is left out, and so is their scattering of phonons. That scattering would lower the lattice's part, above all where the spins are disordered. In our test at 300 K, MnF₂, MnO and MnTe, and NiO and Fe₂O₃ with a U, came out at 0.7 to 1.4 times their measured conductivities, but Cr₂O₃ at 3.4 times.", "The heat capacity is 1.79 MJ/(m³ K). In displacements as large as classical thermal motion's, the cubic forces are 18% of the harmonic ones. The strongest bonds set that figure, which says little of a loosely held atom. Over all the modes, most of which carry little heat, the phonons' widths are on average 2.2% of their frequencies. Four-phonon collisions make 5% of the scattering of those that carry the heat.", "Half of the heat is carried by phonons below 44 cm⁻¹, and nine tenths below 110, in a spectrum that reaches 481 and whose widest gap runs from 370 to 443. Half is carried by free paths of over 21 nm, in modes that hold 0.49% of the heat capacity. Half is carried by phonons that are faster than 2.8 km/s, and half by those that live longer than 6.8 ps. These medians follow whichever modes still carry the heat, so more scattering can raise them. Those figures are of the mean over directions. In the worst one, half of the heat is carried by modes that hold 0.25% of the heat capacity, and the carriers' velocities have a median component that way of 1.9 km/s, and their lifetimes a median of 6.7 ps. In the best, those are 0.34%, 2.6 km/s and 7.1 ps.", "By frequency, in steps of 20 cm⁻¹ from zero, the shares of the heat are 5, 39, 30, 10, 4, 3, 2, 1 and 1%, with 5% above 180. By branch, counted from the lowest at each wavevector, the first 6 carry 22, 30, 28, 2, 2 and 1%, and the other 66 together 16%.", "These are the 8 modes with the largest shares of the heat on this mesh of 225 wavevectors, each with its number of equivalent wavevectors, its frequency, speed and lifetime, and their joint share: branch 3 at q = (0, 0, 1/9), ×2, 34 cm⁻¹, 5.6 km/s, 44 ps, 12.2%; branch 3 at q = (1/5, 0, 1/9), ×12, 51 cm⁻¹, 4.5 km/s, 7.1 ps, 8.4%; branch 2 at q = (1/5, 0, 0), ×6, 26 cm⁻¹, 3.2 km/s, 18 ps, 6.5%; branch 2 at q = (1/5, 0, 1/9), ×12, 29 cm⁻¹, 2.8 km/s, 11 ps, 4.8%; branch 3 at q = (1/5, 0, 0), ×6, 36 cm⁻¹, 4.3 km/s, 6.9 ps, 4.5%; branch 1 at q = (1/5, 0, 1/9), ×12, 24 cm⁻¹, 2.9 km/s, 7.9 ps, 3.8%; branch 1 at q = (0, 0, 1/9), ×2, 18 cm⁻¹, 3.6 km/s, 30 ps, 3.5%; branch 2 at q = (0, 0, 1/9), ×2, 23 cm⁻¹, 3.2 km/s, 35 ps, 3.2%. The modes nearest Γ also stand for the longer waves that the mesh misses, so their shares, and those of the lowest frequencies, depend on the mesh.", "It would be 5% higher without four-phonon scattering, 1% higher with one isotope of each element, and the same by relaxation times, which treat every collision as resisting the flow. Tunnelling between modes gives 17% of it, or 0.26 W/(m K), which is left out of the shares of the heat above. Our own correction for the longest sound waves, which phono3py's mesh samples poorly, gives 14% of the conductivity. In grains of 100 nm, whose walls scatter every phonon, it is 1.15 W/(m K), or 78% as much. That includes 0.26 W/(m K) of tunnelling, which was calculated again with the walls' scattering added to the modes' widths. Of the heat in those grains, tunnelling aside, half is carried below 51 cm⁻¹ and nine tenths below 135, and the lowest three branches carry 72%. With tunnelling, the conductivity within such a grain is 0.82 W/(m K) along a, 0.82 along b and 1.81 along c. Tunnelling isn't calculated again for the mean values without four-phonon scattering and with one isotope of each element, but is held at 0.26 W/(m K).", "By the fitted force constants, the lowest optical mode at Γ is 64 cm⁻¹, moving the atoms mostly perpendicular to c, with 82% of its kinetic energy on Y and 17% on S; and the lowest mode of the waves that double the cell, at M, is 34 cm⁻¹, moving the atoms mostly perpendicular to c, with 61% of its kinetic energy on Y and 33% on S (17% on S2 and 10% on S3). Under 40 cm⁻¹ the fit can be off by tens of cm⁻¹, and can hide a weak instability. A mode can be low because its atoms are heavy, so these shares needn't show which atom is held most loosely.", "A separate calculation of its harmonic spectrum, by frozen waves, found no imaginary mode at its own wavevectors.", "The remaining notes are on the crystal's structure and ground state.", "The magnetic order is undecided, since the lowest states are too close to rank with confidence.", "A distortion to a lower symmetry strains the crystal by up to 0.5% and shifts atoms by up to 0.04 Å, which is averaged out in the structure that is given.", "Calculated moments can open a gap as narrow as this crystal's in one that is really a metal, as r²SCAN's do in TaSe₂, though a real gap may also be wider."]}, "run_times": {"this_property": ["Drawing of randomly displaced supercells: 3 s on 4 vCPUs (AMD EPYC).", "r²SCAN single point, 28 runs (spin-polarised): from 2.6 min (144 atoms, 8 k-points) to 25 min (240 atoms, 2×2×2 k-mesh) on 16 vCPUs (AMD EPYC), summing to 5.3 h.", "r²SCAN single point, 6 runs (240 atoms, 12 k-points, spin-polarised): 9.0 to 42 min each on 32 vCPUs, summing to 2.0 h.", "phono3py and FourPhonon, phonon Boltzmann transport with three-phonon scattering and randomly sampled four-phonon processes, after a fit of force constants to given forces (24 atoms, 225 three-phonon q-points): 3.8 min on 16 vCPUs (AMD EPYC).", "Together these used 149 vCPU-hours."]}}